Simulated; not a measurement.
{"formula": "Ru7IrO16", "space_group": "Immm", "property": "dilute substitutional solute", "of": {"solute": "N", "on_the_site_of": "O"}, "method": {"name": "r²SCAN supercell, relaxed in a fixed cell and corrected for its strain", "program": "dft", "known_error": "In pure non-magnetic metals, plain r²SCAN missed 22 measured heats of solution by 0.13 eV on average and up to 0.5, 32 changes of volume by 0.6 Å³ and up to 3.8, with transition metals' the worst, and 18 bindings with a vacancy by 0.07 eV and up to 0.2, and all three heats at saturation were 0.3 to 0.7 eV too high; no compound was checked; no magnet was checked in this functional."}, "notes": ["Those differ slightly, which adds to the error of any difference between the runs, and can by itself fail a check.", "No site between the atoms was calculated. Each relaxation kept its starting symmetry, so a lower form with less would have been missed. Zero-point motion and the entropy of vibrations are left out.", "An element's sites are numbered in the order in which the structure lists them.", "The values leave out spin–orbit coupling.", "The remaining notes are on the crystal's structure and ground state.", "Without a U, r²SCAN can turn an insulating oxide or halide with moments into a metal.", "The magnetic orders were compared without spin–orbit coupling, which is strong on Ru, and can change which is lowest.", "r²SCAN can give a metal moments that are too large, or that the real one lacks, and can choose the wrong order."], "structure": {"cell": {"a": 6.351, "b": 6.353, "c": 12.48}, "sites": [["Ru", "2a", 0, 0, 0], ["Ru", "4i", 0, 0, 0.2495], ["Ru", "4j", 0.5, 0, 0.1246], ["Ru", "4j", 0.5, 0, 0.3746], ["Ir", "2c", 0.5, 0.5, 0], ["O", "4e", 0.3042, 0, 0], ["O", "4f", 0.1944, 0.5, 0], ["O", "8l", 0, 0.1956, 0.1251], ["O", "8l", 0, 0.1943, 0.3746], ["O", "8m", 0.3055, 0, 0.2497]], "relaxed_in": "r²SCAN", "starting_structure": "an ordered model of a disordered alloy, made by putting other elements into a structure from the Materials Project or the Crystallography Open Database and relaxing it with the learned potential PET-OMat"}, "values": {"replaces": "O", "site": ["O", "4f", 0.1944, 0.5, 0], "heat_of_solution_from_its_element_eV": 0.97, "chemical_potential_of_the_replaced_atom_for_that_heat_from_its_element_eV": -1.46, "heat_of_solution_at_saturation_eV": 0.97, "change_of_volume_Å3_per_solute_atom": 0.2}, "ground_state": {"method": "r²SCAN", "program": "dft", "energy_above_hull_meV_per_atom": 0, "magnetic_order": "ferrimagnetic"}, "notes_on_the_results": {"notes": ["One atom of N took the place of one of O in a ferrimagnetic supercell of 96 atoms that repeats every 9.0 Å, and the atoms were relaxed in the fixed cell. Each of five unlike sites was calculated.", "Its heat of solution on O2 is 0.97 eV, counted from N₂ molecules. That is for the growth of the host that favours the solute most, with a chemical potential, counted from the element at 0 K, of −1.46 eV for O, in equilibrium with elemental Ir and solid RuO₂ from the Materials Project. It would be 1.07 eV on O4, 1.09 eV on O1, 1.13 eV on O3 and 1.18 eV on O5. None of the compounds of N that were calculated would form first in that growth, so the heat at saturation is the same. The higher that is, the less dissolves there. The other elements' sites weren't calculated, and may be cheaper.", "Relaxing moves the nearest atoms: 1 Ir by 0.04 Å inwards; 2 Ru by 0.09 Å inwards on average. By the cell's stress and the host's bulk modulus, each atom of N would hardly change the crystal's volume, by 0.2 Å³. The N has next to no moment. It changes the crystal's net moment by +0.58 μB."]}, "run_times": {"this_property": ["Choice of a supercell: 2 s on 16 vCPUs (AMD EPYC).", "r²SCAN single point (24 atoms, 600 k-points, spin-polarised): 73 s on 4 vCPUs (AMD EPYC 9R05).", "r²SCAN single point, 3 runs (spin-polarised): from 48 s (24 atoms, 600 k-points) to 12 min (96 atoms, 150 k-points) on 16 vCPUs (AMD EPYC), summing to 13 min.", "r²SCAN single point, 3 runs (96 atoms, 150 k-points, spin-polarised): 6.8 to 8.7 min each on 32 vCPUs (AMD EPYC), summing to 24 min.", "r²SCAN relaxation in a fixed cell, 10 runs (96 atoms, 3×3×3 k-mesh, spin-polarised): from 3.2 min (5 steps) to 9.4 min (9 steps) on 16 vCPUs (AMD EPYC), summing to 52 min.", "r²SCAN single point (96 atoms, 150 k-points, spin-polarised): 1.7 h on 16 vCPUs (AMD EPYC).", "Together these used 58 vCPU-hours.", "Its runs, timed or not, include those on the perfect crystal, but not any shared ones behind its elements' energies and its competing phases."]}}